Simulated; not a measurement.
{"material": "amorphous SiO₂/largely crystalline HfO₂ with an oxide layer of 50% Ba and 50% La, at 3.6×10¹⁴ cations/cm²", "family": "thinner and thicker dipole layers between amorphous silica and largely crystalline hafnia", "design": {"dopant": "La", "codopant": "Ba", "share": 50, "cations": 4}, "added_cations_1e14_per_cm2": {"Ba": 1.81, "La": 1.81}, "method": "Learned potentials made this structure. NEP89 quenched the two films, and PET-MAD relaxed them, and then, with every mass set to 25 u, melted the middle of the stack at 5000 K, held it at 3200 K for 4.5 ps, cooled it to 1400 K in 9 ps and then to 100 K, and relaxed it. r²SCAN at 500 eV (PAW, Γ point, dipole correction) then relaxed it for up to 12 steps, towards 0.12 eV/Å. Atoms tagged 0 stayed where the potentials put them, and those tagged 2 moved as one body. The undoped stacks' and crystalline oxides' values were calculated beforehand in the DFT code, with the same PAW files. A threshold shift is the vacuum step of a blank, which is the same stack with a layer of HfO₂, less this stack's. The blank's layer has as many cations as this one. What HSE06 adds to the blank is taken from a blank with eight. No cell was tested for whether bonds still join the silica to the hafnia.", "check_against_measurements": "At this dose the method failed its check. With La, Al and Y, mean shifts from the blank were 0.165 V off, where predicting no shift gives 0.166, though the three came out in the measured order. From the stack with no layer, which wasn't the check's zero, they were 0.05 V off. The measured values were interpolated or scaled from other doses, and the other elements and quantities are unchecked at this one. No measured shift was compared for Ba. Measured with La alone, in other stacks: −55 mV for each 10¹⁴/cm² (Suarez-Segovia et al., IEEE Electron Device Letters), and −0.35 V from a cap of unknown dose (Sato et al., VLSI Symposium 2008).", "limits": "There is no silicon channel, gate metal or fixed charge, and the layer was put at the interface by hand. The potentials have no explicit long-range electrostatics. PET-MAD's energies favour large dipoles more than r²SCAN's do, so it probably exaggerates differences between layers. The slab's free faces can set its gap. The melt's height is fixed by an assumed volume for each oxide, which the added thickness mostly repeats.", "note": "This is one small glass. Its step scatters from glass to glass by 0.6 to 1.2 V, depending on the layer, so only the mean of many is a prediction. A state's shares are as the DFT code divides it among the atoms, and another division would give other shares.", "zero_of_the_shifts": "The blank only adds HfO₂ to HfO₂, which should shift nothing, yet its vacuum step lies 0.21 ± 0.05 V from that of the stack with no layer, for an unknown cause. So the zero of these shifts is unsure by about that much, and those from the blank were mostly more negative than the measured ones.", "threshold_shift_of_all_cells_V": {"mean": -0.642, "standard_error": 0.069, "cells": 128, "mean_from_the_stack_with_no_layer": -0.429}, "r2SCAN": {"vacuum_step_hafnia_less_silica_eV": -0.411, "slab_gap_eV": 4.435, "highest_filled_state_shares": {"Si": 0.05, "O": 0.94, "Hf": 0.0, "Ba": 0.01, "La": 0.0}, "lowest_empty_state_shares": {"Si": 0.0, "O": 0.39, "Hf": 0.61, "Ba": 0.0, "La": 0.0}, "threshold_shift_V": -0.77, "largest_force_left_eV_per_angstrom": 0.113, "dopants": {"Ba": {"effective_coordination_number": 4.16, "oxygen_bond_angstrom": 2.666, "share_of_its_oxygens_on_Si": 0.91, "share_of_its_oxygens_on_Hf": 0.09}, "La": {"effective_coordination_number": 5.73, "oxygen_bond_angstrom": 2.438, "share_of_its_oxygens_on_Si": 0.43, "share_of_its_oxygens_on_Hf": 0.79}}, "Si_O_Si_bridges": 42, "oxygens_on_one_Si": 12, "O_O_bonds": 0}, "structure_from_the_learned_potentials": {"cell_angstrom": [10.5, 10.5, 28.0], "elements": "Si Si O O O Si O Si Si O O Si O O Si O O O O O O Si O O Si Si Si Si O O O Si O O O O Si O Si O O O O O Si O O O Si O O Si O Si O O Si O O O Si O Si O O O O O Si O Si O O O O Hf O Hf O Hf O O Hf O Hf Hf O O Hf O O O Hf O Hf O Hf O O O Hf O Hf O Hf Hf O Hf O O O O O O O O O O O O Hf O O O O Hf Hf O O Hf O O O Hf Hf Hf O Hf O O Hf O O O O Ba O O Ba La O O La", "tags": "011011000100011110110110101111011001110111111100100100111010000011000100212111112222122221121212211111221112212111212121221212121222212221112211111111111", "positions_angstrom": [[5.265, 9.789, 6.176], [7.526, 5.785, 9.267], [9.254, 0.3, 10.216], [4.364, 3.748, 6.581], [10.041, 9.0, 11.99], [2.022, 9.886, 13.58], [2.082, 4.79, 7.232], [4.171, 7.804, 8.19], [0.012, 1.104, 6.903], [4.604, 4.157, 13.293], [4.382, 6.175, 7.909], [0.307, 8.926, 5.912], [2.952, 1.602, 7.386], [9.885, 2.892, 10.666], [8.961, 9.301, 10.818], [8.514, 1.533, 12.373], [6.387, 6.635, 10.103], [5.263, 8.869, 7.554], [0.595, 4.708, 17.104], [9.239, 7.387, 13.895], [6.665, 4.502, 8.702], [4.955, 6.829, 10.872], [1.821, 2.937, 9.086], [0.81, 10.486, 6.015], [9.643, 8.908, 13.535], [8.231, 9.89, 6.149], [4.268, 3.992, 11.748], [8.162, 6.523, 14.878], [0.507, 5.153, 11.388], [8.565, 9.97, 14.068], [0.596, 0.721, 8.401], [8.396, 1.098, 13.926], [2.981, 8.633, 13.336], [3.448, 6.298, 5.54], [4.139, 8.991, 5.25], [9.092, 5.257, 15.233], [3.016, 1.264, 11.599], [7.479, 2.127, 9.926], [2.056, 1.378, 8.719], [4.06, 5.475, 11.042], [9.379, 8.217, 9.692], [0.57, 9.421, 14.211], [5.049, 7.579, 12.3], [4.37, 0.73, 12.27], [10.053, 4.496, 10.331], [3.574, 2.165, 17.76], [1.498, 8.148, 5.121], [10.365, 4.466, 8.708], [8.818, 1.73, 10.813], [6.758, 9.815, 5.49], [2.825, 8.132, 7.331], [6.301, 3.175, 9.54], [8.307, 6.558, 8.001], [2.994, 7.885, 5.724], [4.203, 7.922, 9.81], [2.871, 0.76, 9.994], [4.374, 7.841, 13.809], [8.932, 0.849, 6.54], [7.554, 7.75, 18.439], [9.318, 9.075, 5.222], [3.603, 5.219, 6.801], [0.397, 2.699, 6.793], [4.455, 2.186, 7.188], [5.073, 0.924, 6.351], [8.561, 5.202, 10.349], [3.022, 2.913, 11.622], [5.297, 2.321, 8.587], [10.45, 8.149, 7.33], [1.056, 3.74, 7.901], [7.472, 9.189, 11.303], [9.045, 8.014, 8.159], [8.076, 9.159, 7.582], [2.085, 5.682, 22.82], [5.59, 1.751, 19.15], [9.081, 5.682, 22.816], [0.486, 5.897, 18.698], [4.515, 10.139, 16.93], [3.702, 5.96, 18.772], [2.096, 10.23, 19.158], [7.368, 0.804, 18.739], [9.074, 2.872, 22.876], [2.08, 0.431, 22.826], [0.332, 1.723, 22.454], [0.336, 0.47, 20.87], [2.218, 3.535, 17.098], [9.088, 9.56, 21.356], [9.086, 0.433, 22.827], [0.331, 3.196, 21.067], [3.833, 6.971, 22.452], [0.9, 1.947, 17.46], [7.754, 7.689, 15.956], [5.583, 8.121, 22.879], [7.129, 5.885, 18.701], [5.578, 0.431, 22.812], [5.905, 8.683, 17.069], [7.341, 0.464, 20.87], [2.084, 4.309, 21.348], [8.968, 4.965, 18.994], [9.628, 1.762, 14.807], [10.424, 10.186, 16.895], [5.446, 3.201, 17.672], [6.753, 4.835, 16.988], [9.078, 4.307, 21.35], [7.319, 5.718, 20.87], [5.176, 4.97, 15.02], [3.999, 0.416, 18.728], [7.121, 2.212, 17.265], [5.576, 4.311, 21.352], [2.085, 2.873, 22.876], [5.629, 9.666, 19.176], [2.083, 8.124, 22.878], [7.377, 10.07, 17.103], [2.136, 7.062, 18.782], [2.157, 4.441, 19.169], [7.338, 8.442, 21.067], [1.732, 2.916, 15.264], [5.578, 5.679, 22.83], [9.138, 9.734, 19.19], [3.821, 0.462, 20.864], [3.826, 4.853, 17.003], [5.584, 9.553, 21.349], [5.576, 2.872, 22.876], [5.03, 3.059, 15.666], [3.834, 8.438, 21.059], [9.125, 1.827, 18.856], [3.828, 1.722, 22.446], [0.824, 1.101, 15.625], [3.83, 3.186, 21.051], [5.5, 4.621, 19.254], [7.332, 6.971, 22.454], [0.336, 8.442, 21.057], [0.338, 5.719, 20.865], [7.326, 3.192, 21.057], [0.204, 0.55, 18.775], [0.336, 6.975, 22.448], [2.085, 9.559, 21.35], [3.837, 5.715, 20.868], [9.002, 8.696, 17.342], [5.539, 3.397, 10.93], [10.232, 7.253, 17.541], [7.329, 1.725, 22.448], [9.088, 8.121, 22.879], [6.752, 5.946, 14.312], [5.189, 7.034, 17.991], [5.253, 8.72, 14.854], [0.887, 5.277, 13.763], [1.792, 0.451, 12.35], [7.002, 1.563, 14.457], [5.711, 10.307, 10.251], [8.948, 3.534, 16.818], [2.516, 0.286, 14.836], [3.883, 6.469, 14.528], [4.949, 0.868, 14.776]]}, "structure_after_r2SCAN": {"cell_angstrom": [10.5, 10.5, 28.0], "elements": "Si Si O O O Si O Si Si O O Si O O Si O O O O O O Si O O Si Si Si Si O O O Si O O O O Si O Si O O O O O Si O O O Si O O Si O Si O O Si O O O Si O Si O O O O O Si O Si O O O O Hf O Hf O Hf O O Hf O Hf Hf O O Hf O O O Hf O Hf O Hf O O O Hf O Hf O Hf Hf O Hf O O O O O O O O O O O O Hf O O O O Hf Hf O O Hf O O O Hf Hf Hf O Hf O O Hf O O O O Ba O O Ba La O O La", "tags": "011011000100011110110110101111011001110111111100100100111010000011000100212111112222122221121212211111221112212111212121221212121222212221112211111111111", "positions_angstrom": [[5.265, 9.789, 6.176], [7.52, 5.79, 9.268], [9.21, 0.342, 10.136], [4.364, 3.748, 6.581], [10.051, 9.167, 11.947], [1.962, 10.022, 13.558], [2.082, 4.79, 7.232], [4.171, 7.804, 8.19], [0.012, 1.104, 6.903], [4.641, 4.228, 13.274], [4.382, 6.175, 7.909], [0.307, 8.926, 5.912], [2.952, 1.602, 7.386], [9.904, 2.916, 10.664], [8.954, 9.356, 10.774], [8.404, 1.592, 12.282], [6.393, 6.668, 10.093], [5.263, 8.869, 7.554], [0.504, 5.015, 16.966], [9.138, 7.558, 13.788], [6.665, 4.502, 8.702], [4.966, 6.888, 10.868], [1.822, 2.937, 9.078], [0.81, 10.486, 6.015], [9.601, 9.069, 13.478], [8.231, 9.89, 6.149], [4.288, 4.052, 11.741], [8.052, 6.734, 14.784], [0.51, 5.206, 11.371], [8.553, 10.149, 14.04], [0.596, 0.721, 8.401], [8.352, 1.27, 13.863], [2.93, 8.787, 13.26], [3.448, 6.298, 5.54], [4.139, 8.991, 5.25], [8.963, 5.456, 15.143], [2.99, 1.351, 11.582], [7.495, 2.17, 9.848], [2.056, 1.378, 8.719], [4.088, 5.531, 11.033], [9.388, 8.239, 9.687], [0.532, 9.51, 14.18], [5.022, 7.719, 12.254], [4.332, 0.807, 12.266], [10.06, 4.522, 10.332], [3.417, 2.455, 17.752], [1.498, 8.148, 5.121], [10.365, 4.466, 8.708], [8.81, 1.774, 10.749], [6.758, 9.815, 5.49], [2.825, 8.132, 7.331], [6.29, 3.189, 9.534], [8.307, 6.558, 8.001], [2.994, 7.885, 5.724], [4.2, 7.953, 9.797], [2.88, 0.788, 9.995], [4.309, 7.992, 13.745], [8.932, 0.849, 6.54], [7.424, 8.039, 18.318], [9.318, 9.075, 5.222], [3.603, 5.219, 6.801], [0.397, 2.699, 6.793], [4.455, 2.186, 7.188], [5.073, 0.924, 6.351], [8.557, 5.21, 10.346], [3.031, 2.992, 11.589], [5.297, 2.321, 8.587], [10.45, 8.149, 7.33], [1.056, 3.74, 7.901], [7.481, 9.198, 11.289], [9.045, 8.014, 8.159], [8.076, 9.159, 7.582], [1.96, 5.991, 22.711], [5.46, 2.015, 19.086], [8.956, 5.99, 22.708], [0.367, 6.189, 18.577], [4.416, 10.438, 16.83], [3.578, 6.25, 18.668], [1.968, 10.513, 19.055], [7.24, 1.064, 18.642], [8.949, 3.181, 22.767], [1.955, 0.74, 22.717], [0.207, 2.032, 22.345], [0.211, 0.778, 20.762], [2.108, 3.818, 17.008], [8.962, 9.87, 21.248], [8.961, 0.742, 22.719], [0.206, 3.505, 20.959], [3.708, 7.28, 22.344], [0.744, 2.262, 17.351], [7.668, 7.916, 15.85], [5.458, 8.43, 22.771], [7.014, 6.175, 18.579], [5.453, 0.74, 22.704], [5.786, 8.949, 16.959], [7.216, 0.773, 20.761], [1.959, 4.618, 21.24], [8.847, 5.247, 18.866], [9.603, 1.986, 14.659], [10.321, 10.472, 16.788], [5.311, 3.46, 17.642], [6.602, 5.107, 16.864], [8.953, 4.616, 21.242], [7.194, 6.027, 20.761], [5.12, 5.17, 14.991], [3.869, 0.684, 18.631], [6.996, 2.496, 17.217], [5.451, 4.62, 21.244], [1.96, 3.182, 22.768], [5.516, 9.951, 19.077], [1.958, 8.432, 22.77], [7.255, 10.342, 16.981], [2.015, 7.345, 18.658], [2.031, 4.738, 19.057], [7.212, 8.751, 20.959], [1.686, 3.156, 15.163], [5.453, 5.988, 22.722], [9.015, 10.018, 19.072], [3.696, 0.771, 20.756], [3.724, 5.119, 16.907], [5.459, 9.862, 21.24], [5.45, 3.18, 22.768], [4.903, 3.262, 15.655], [3.709, 8.747, 20.951], [9.002, 2.1, 18.768], [3.703, 2.031, 22.337], [0.773, 1.361, 15.532], [3.705, 3.495, 20.943], [5.383, 4.924, 19.156], [7.207, 7.28, 22.346], [0.211, 8.751, 20.949], [0.212, 6.028, 20.756], [7.2, 3.5, 20.949], [0.082, 0.835, 18.665], [0.211, 7.284, 22.339], [1.96, 9.868, 21.242], [3.712, 6.024, 20.76], [8.884, 8.99, 17.217], [5.547, 3.412, 10.93], [10.109, 7.548, 17.437], [7.204, 2.034, 22.34], [8.963, 8.43, 22.771], [6.645, 6.179, 14.195], [5.067, 7.313, 17.884], [5.148, 8.886, 14.803], [0.81, 5.496, 13.778], [1.735, 0.596, 12.329], [6.978, 1.764, 14.42], [5.694, 10.348, 10.309], [8.852, 3.761, 16.757], [2.44, 0.453, 14.796], [3.801, 6.608, 14.424], [4.873, 1.141, 14.725]]}, "run_times": ["melt and quench of 2 cells with the learned potential PET-MAD, 64 runs (153 atoms): 1,863 to 4,908 s each on 4 vCPUs (AMD EPYC, Intel Xeon).", "r²SCAN relaxation, 128 runs (153 atoms): 119 to 816 s each on 16 vCPUs (AMD EPYC, Intel Xeon).", "HSE06 single point, 4 runs (153 atoms): 329 to 444 s each on 16 vCPUs (AMD EPYC)."]}